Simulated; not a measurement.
{"formula": "CoO2", "space_group": "C2/m", "property": "phonon spectrum", "method": {"name": "harmonic phonons by finite displacements in r²SCAN+U+rVV10", "program": "The DFT code for the forces and phonopy 4.13 for the interpolation, with our own scripts for the force constants and sums", "known_error": "In our tests of r²SCAN on magnetic insulators, mostly with a U, the highest optical frequency at Γ, without any longitudinal shift, was typically 1% from the measured one and at worst 35% (17 crystals), and the entropy, which lacks the spins' part, up to 22% too low (4)."}, "notes": ["The force constants are from frozen waves at 12 distinct wavevectors, on a superlattice that is at least 9 Å across.", "The LO–TO splitting is from Born charges and ε∞ found by perturbation theory with PBEsol+U, on the crystal as relaxed in PBEsol+U, with a U of 3.32 eV on Co, so the longitudinal modes and the highest frequency are less sure than the rest.", "The optical frequencies at Γ are without the shift of the longitudinal modes.", "The sums over the modes are given whether or not the crystal survives to each temperature, and leave out anharmonicity, thermal expansion and the spins' part.", "An instability between the calculated wavevectors could be missed, as could a weak one to a uniform strain.", "The Debye temperature is that of a Debye spectrum with the same mean frequency, and can lie far from the usual one, which rests on the sound waves.", "The dispersion's lines are in the reciprocal axes of the conventional cell, and run from Γ up to the wave that doubles the primitive cell. A point with * is interpolated, which is least sure for the lowest branches, and can make a real mode imaginary. At ζ = 0 the longitudinal modes have their shift for that direction. On a superlattice under 10 Å across, a low mode with * can be off by half or more, as one was in our test of HfVGe.", "Wavevectors q are in the reciprocal axes of the conventional cell.", "The remaining notes are on the crystal's structure and ground state.", "In our tests on oxides, the gap in r²SCAN with a U missed measured ones by 0.5 eV on average, and was about as often too wide as too narrow.", "r²SCAN+U+rVV10 can choose the wrong magnetic order, or give one to a crystal that really has none."], "caution": "Some of these results are doubtful; see the notes after them.", "structure": {"cell": {"a": 4.895, "b": 2.783, "c": 5.425, "beta": 126.36}, "sites": [["Co", "2a", 0, 0, 0], ["O", "4i", 0.4726, 0, 0.2129]], "relaxed_in": "r²SCAN+U+rVV10 (U = 2.3 eV on Co)", "starting_structure": "a calculated one from the Materials Project"}, "values": {"has_imaginary_modes": false, "highest_frequency_cm-1": 715, "optical_frequencies_at_gamma_cm-1": [528, 529, 593, 593, 596, 614], "highest_longitudinal_frequency_at_gamma_cm-1": 715, "frequencies_at_zone_boundary_cm-1": {"q = (0, 0, 1/2)": [35, 38, 79, 526, 526, 584, 594, 613, 625], "q = (1/2, 1/2, 0)": [202, 312, 417, 435, 451, 563, 578, 618, 633], "q = (1/2, 1/2, 1/2)": [208, 311, 418, 445, 463, 555, 576, 614, 626], "q = (1, 0, 0)": [225, 313, 432, 439, 455, 550, 580, 620, 624], "q = (1, 0, 1/2)": [230, 312, 433, 452, 461, 542, 574, 615, 624]}, "dispersion_cm-1": {"(ζ, 0, 0)": {"ζ = 0": [0, 0, 0, 528, 529, 593, 595, 596, 698], "ζ = 1/4*": [45, 97, 148, 535, 541, 579, 580, 601, 693], "ζ = 1/2*": [112, 188, 278, 535, 540, 556, 569, 591, 680], "ζ = 3/4*": [185, 269, 378, 490, 491, 551, 575, 596, 655], "ζ = 1": [225, 313, 432, 439, 455, 550, 580, 620, 624]}, "(0, ζ, 0)": {"ζ = 0": [0, 0, 0, 528, 529, 593, 596, 614, 715], "ζ = 1/4*": [84, 154, 208, 533, 541, 550, 587, 594, 696], "ζ = 1/2*": [194, 340, 365, 455, 522, 530, 564, 596, 650], "ζ = 3/4*": [221, 368, 412, 437, 479, 525, 564, 580, 629], "ζ = 1": [225, 313, 432, 439, 455, 550, 580, 620, 624]}, "(0, 0, ζ)": {"ζ = 0": [0, 0, 0, 528, 529, 593, 596, 608, 617], "ζ = 1/8*": [13, 14, 30, 528, 528, 593, 593, 610, 618], "ζ = 1/4*": [25, 27, 56, 527, 527, 589, 593, 612, 621], "ζ = 3/8*": [32, 35, 73, 526, 526, 585, 593, 613, 624], "ζ = 1/2": [35, 38, 79, 526, 526, 584, 594, 613, 625]}}, "density_of_states": {"bin_width_cm-1": 40, "percent_of_modes": [0, 2, 3, 3, 5, 5, 2, 4, 3, 4, 4, 7, 7, 16, 21, 7, 5, 2]}, "mean_frequency_cm-1": 455, "mean_frequency_by_element_cm-1": {"Co": 348, "O": 509}, "debye_temperature_of_the_mean_frequency_K": 874, "widest_gap_cm-1": 0, "zero_point_energy_meV_per_atom": 84.7, "vibrational_free_energy_meV_per_atom": {"50 K": 85, "100 K": 84, "200 K": 79, "298 K": 69, "600 K": 5, "1000 K": -134}, "vibrational_entropy_J_per_K_mol_atoms": {"50 K": 0.6, "100 K": 2.3, "200 K": 7.4, "298 K": 13.0, "600 K": 26.9, "1000 K": 38.8}, "isochoric_heat_capacity_J_per_K_mol_atoms": {"50 K": 1.3, "100 K": 4.1, "200 K": 11.4, "298 K": 16.7, "600 K": 22.4, "1000 K": 24.0}, "isochoric_specific_heat_at_298_K_J_per_g_K": 0.549, "mean_on_site_force_constant_N_per_m": {"Co": 532, "O": 262}, "rms_displacement_along_one_axis_at_298_K_Å": {"Co": 0.069, "O": 0.079}, "rms_displacement_along_one_axis_at_0_K_Å": {"Co": 0.035, "O": 0.051}, "rms_displacement_by_axis_at_298_K_Å": {"Co": {"a": 0.056, "b": 0.057, "c": 0.077}, "O": {"a": 0.072, "b": 0.072, "c": 0.082}}}, "ground_state": {"method": "r²SCAN+U+rVV10", "program": "dft", "energy_above_hull_meV_per_atom": 200, "magnetic_order": "antiferromagnetic"}, "notes_on_the_results": {"notes": ["The zone's boundary is listed only where a wave doubles the cell. The softest mode there has 65% of its kinetic energy on Co and 35% on O, and moves the atoms mostly along b.", "The spectrum has no gap wider than 6 cm⁻¹.", "The displacements are rough, since they rest on long waves that slide layers, chains or molecules past one another.", "The forces are those of its calculated antiferromagnetic order at 0 K.", "The remaining notes are on the crystal's structure and ground state.", "The crystal's relaxation moved far from the starting structure.", "The crystal's structure is within 0.1 Å of space group R-3m.", "Another structure of this formula, one from our own calculations in space group Pnnm, lies 85 meV per atom below the crystal.", "Another structure of this formula, in space group C2/m, lies 52 meV per atom below the crystal."]}, "run_times": {"this_property": ["r²SCAN+U+rVV10 single point, 60 runs (spin-polarised): from 13 s (6 atoms, 384 k-points) to 97 s (36 atoms, 64 k-points) on 16 vCPUs (AMD EPYC), summing to 37 min.", "PBEsol+U single point, 5 runs (6 atoms, spin-polarised): from 4 s (80 k-points, light settings) to 16 s (640 k-points) on 4 vCPUs (AMD EPYC), summing to 40 s.", "PBEsol+U search for the lowest filling of the orbitals, 2 runs (6 atoms, spin-polarised, light settings): 3 s (36 k-points) and 13 s (48 k-points) on 4 vCPUs (AMD EPYC).", "PBEsol+U relaxation, 2 runs (6 atoms, spin-polarised): 11 s (270 k-points, 2 steps) and 28 s (324 k-points, 10 steps) on 4 vCPUs (AMD EPYC).", "PBEsol+U relaxation (6 atoms, 588 k-points, spin-polarised, 2 steps): 9 s on 16 vCPUs (AMD EPYC).", "PBEsol+U single point with band energies (6 atoms, 588 k-points, bands at 518 k-points, spin-polarised): 12 s on 16 vCPUs (AMD EPYC).", "PBEsol+U single point with band energies (6 atoms, 588 k-points, bands at 24 k-points, spin-polarised): 15 s on 4 vCPUs (AMD EPYC).", "PBEsol+U DFPT permittivity and Born charges with their ground state (6 atoms, 384 k-points, 384-point k-mesh for the field's response in a reduced basis, 1,280-point k-mesh for the sum of the electric susceptibility, spin-polarised): 3.0 min on 16 vCPUs (AMD EPYC).", "phonopy, phonon spectrum and thermal properties from given force constants (3 atoms): 3 s on 4 vCPUs (AMD EPYC).", "phonopy, phonon density of states from given force constants (3 atoms): 2 s on 4 vCPUs (AMD EPYC).", "phonopy, phonon dispersion from given force constants (3 atoms): 2 s on 4 vCPUs (AMD EPYC).", "Together these used 11 vCPU-hours."]}}